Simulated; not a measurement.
{"formula": "Na2Cu2MgSe4", "space_group": "C2/m", "property": "relaxed structure and formation energy", "method": {"name": "r²SCAN", "program": "dft", "known_error": "On compounds other than oxides and halides in our tests, it missed measured formation enthalpies by 0.06 eV per atom and volumes by 1.6% on average. Its competing phases and elements may have used any of our builds. Put on one zero, their energies agreed within 0.13 meV per atom in nine of ten, but about one magnetic run in fifty ended in another state."}, "notes": ["A learned potential took the relaxation's first steps, and DFT finished it. No distortion of lower symmetry was looked for, except any that an order of spins or orbitals brings, so the crystal may be unstable against one.", "The hull is built from a list of measured and predicted phases of these elements, in the same method. Most of those were relaxed by a learned potential and then loosely by DFT, which in a few left the potential's cell as it was.", "In our tests the cohesive energies of 22 transition metals missed by 0.4 eV per atom on average, and a compound carries its elements' errors in proportion.", "The states at the Fermi level are averaged over about 0.1 eV.", "A label such as Se1 counts that element's sites, in the structure's order.", "The formation energy is relative to bcc Na, fcc Cu, hcp Mg and trigonal Se.", "Our list of phases has no other structure of this formula, so none was compared."], "structure": {"cell": {"a": 14.824, "b": 3.909, "c": 6.909, "beta": 111.82}, "sites": [["Na", "4i", 0.1276, 0, 0.5591], ["Cu", "4i", 0.3152, 0, 0.0152], ["Mg", "2a", 0, 0, 0], ["Se", "4i", 0.2067, 0, 0.2068], ["Se", "4i", 0.4838, 0, 0.2482]], "relaxed_in": "r²SCAN", "before_relaxation": {"source": "a calculated one from the Alexandria database", "space_group": "C2/m", "cell": {"a": 14.898, "b": 3.911, "c": 7.044, "beta": 111.43}, "sites": [["Na", "4i", 0.1268, 0, 0.56], ["Cu", "4i", 0.3167, 0, 0.0168], ["Mg", "2a", 0, 0, 0], ["Se", "4i", 0.2063, 0, 0.2062], ["Se", "4i", 0.4841, 0, 0.2483]]}}, "values": {"formation_energy_eV_per_atom": -0.81, "energy_above_hull_meV_per_atom": 54, "cohesive_energy_eV_per_atom": 3.23, "band_gap_eV": 0.0, "states_at_fermi_level_per_eV_per_atom": 0.48, "unenhanced_sommerfeld_coefficient_mJ_per_K2_per_mol_of_atoms": 1.14, "density_g_per_cm3": 4.59, "volume_Å3_per_atom": 20.65, "magnetic_order": "none", "dimensions_of_bonding": 3, "is_polar": false, "nearest_neighbours_Å": {"Cu–Se": 2.42, "Mg–Se": 2.67, "Na–Se": 3.07}, "neighbours": {"Na": "7 Se (1 at 3.07, 4 at 3.09 and 2 at 3.15 Å)", "Cu": "4 Se (1 at 2.42 and 3 at 2.43 Å) and 2 Cu at 2.70 Å [CuSe₄ tetrahedron, angles 106 to 112°]", "Mg": "6 Se (4 at 2.67 and 2 at 2.86 Å) [MgSe₆ octahedron, angles 86 to 94°]", "Se1": "3 Cu at 2.43 Å, 1 Mg at 2.86 Å and 3 Na (1 at 3.07 and 2 at 3.09 Å)", "Se2": "1 Cu at 2.42 Å, 2 Mg at 2.67 Å and 4 Na (2 at 3.09 and 2 at 3.15 Å)"}, "shortest_distances_of_other_pairs_Å": {"Na–Cu": 3.34, "Cu–Mg": 3.4, "Na–Na": 3.56, "Na–Mg": 3.61, "Mg–Mg": 3.91}, "lowest_mixture_of_other_formulas": [{"formula": "NaCu2Se2", "space_group": "P-3m1", "share_of_atoms": 0.556, "formation_energy_eV_per_atom": -0.565, "structure_is_from": "Alexandria"}, {"formula": "Na2Mg2Se3", "space_group": "C2/c", "share_of_atoms": 0.259, "formation_energy_eV_per_atom": -1.409, "structure_is_from": "Alexandria"}, {"formula": "NaSe2", "space_group": "I-42d", "share_of_atoms": 0.111, "formation_energy_eV_per_atom": -0.685, "structure_is_from": "the Materials Project"}, {"formula": "MgSe", "space_group": "P6_3mc", "share_of_atoms": 0.074, "formation_energy_eV_per_atom": -1.473, "structure_is_from": "the Materials Project"}], "energy_above_that_mixture_meV_per_atom": 54}, "notes_on_the_results": {"notes": ["Through its 7 Se, Na shares faces with 3 Na and 1 Mg, edges with 4 Na, 3 Cu and 1 Mg, and corners with 7 Cu and 6 Mg. Through its 4 Se, Cu shares edges with 3 Na, 2 Cu and 2 Mg, and corners with 7 Na, 2 Cu (Cu–Se–Cu 107°) and 1 Mg. Through its 6 Se, Mg shares faces with 2 Na, edges with 2 Na, 4 Cu and 2 Mg, and corners with 12 Na and 2 Cu.", "The MgSe in the mixture lies 11 meV per atom below a measured form, which is in space group Fm-3m (COD 9008673).", "No lower state came from starting with parallel or opposed spins."]}, "run_times": {"relaxation_and_ground_state": ["The learned potential PET-MAD, first guess at the structure, which DFT may not use (9 atoms): 11 s on 4 vCPUs (AMD EPYC).", "r²SCAN single point, 5 runs (9 atoms): from 18 s (192 k-points, light settings) to 21 s (240 k-points, light settings) on 4 vCPUs (Intel Xeon), summing to 1.7 min.", "r²SCAN single point, 9 runs: from 8 s (9 atoms, 200 k-points, spin-polarised, light settings) to 20 s (18 atoms, 120 k-points, spin-polarised, light settings) on 16 vCPUs (Intel Xeon), summing to 2.4 min.", "r²SCAN relaxation (9 atoms, 240 k-points, 6 steps): 12 s on 16 vCPUs (Intel Xeon).", "r²SCAN single point with band energies (9 atoms, 240 k-points, bands at 348 k-points): 12 s on 16 vCPUs (Intel Xeon).", "Together these used 53 vCPU-minutes."]}}